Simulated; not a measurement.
{"formula": "LaFeSi", "space_group": "P4/nmm", "property": "Bader charges", "method": {"name": "r²SCAN, with Bader's analysis of the density", "program": "our DFT code", "known_error": "In our tests on over 100 crystals, our DFT code's and VASP's mean charges of an element differed by 0.01 e in the median, and by about 0.3 e at most, in perchlorates, where our DFT code's match a calculation with all the electrons."}, "notes": ["A Bader charge is not an oxidation state: in a salt it's usually smaller, and in an alloy it also counts how the atoms share the space.", "Our own script averages the atoms' charges, and gives any maximum of the density on a bond between two like atoms of a non-metal or metalloid to those atoms.", "Electrons between the atoms, as in an electride, count as an atom's unless the density has a maximum there.", "The remaining notes are on the crystal's structure and ground state.", "r²SCAN puts the magnetic metals Cr, Fe and Co too low in energy beside many of their compounds, so one that has been made can seem unstable, most of all where that element is among its competing phases.", "r²SCAN can give a metal moments that are too large, or that the real one lacks, and can choose the wrong order."], "caution": "The crystal's structure or ground state is in some doubt; see the notes after the results.", "values": {"mean_charges_e": {"La": 1.2, "Fe": -0.11, "Si": -1.09}, "mean_basin_volumes_Å3": {"La": 25.3, "Fe": 13.7, "Si": 23.0}}, "structure": {"origin_choice": 2, "cell": {"a": 4.193, "c": 7.052}, "sites": [["La", "2c", 0.25, 0.25, 0.3192], ["Fe", "2a", 0.75, 0.25, 0], ["Si", "2c", 0.25, 0.25, 0.8273]], "relaxed_in": "r²SCAN", "starting_structure": "a calculated one from the Materials Project"}, "ground_state": {"method": "r²SCAN", "program": "our DFT code", "energy_above_hull_meV_per_atom": 62, "magnetic_order": "antiferromagnetic"}, "notes_on_the_results": {"notes": ["The remaining notes are on the crystal's structure and ground state.", "In its magnetic order, a distortion strains the crystal by up to 0.8%, which is averaged out in the structure that is given."]}, "run_times": {"this_property": ["Our DFT code, r²SCAN single point with Bader charges (12 atoms, 400 k-points, spin-polarised): 55 s on 16 vCPUs (AMD EPYC)."]}}